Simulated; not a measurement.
{"formula": "LaCuS2", "space_group": "P2_1/c", "property": "spin–orbit splittings at the band edges", "method": {"name": "r²SCAN with spin–orbit coupling", "program": "dft", "known_error": "In our tests on 11 semiconductors with no atom heavier than tellurium, r²SCAN's split-off energies were typically 5% under the measured ones (in Carrier and Wei, arXiv:cond-mat/0403409), while its gaps are usually too narrow, and its spin splittings have had only one test against measurement (Sakano et al., arXiv:1205.3005)."}, "notes": ["The bands, and so the gap, were made self-consistent with spin–orbit coupling, with no atom moved.", "The crystal has an inversion, which with time reversal keeps every level twofold, so no band's spins are split.", "The remaining notes are on the crystal's structure and ground state.", "r²SCAN puts Cu's and Ag's filled d levels too high, so such a compound's gap is typically 0.6 to 1.1 eV too narrow, and can close."], "structure": {"cell": {"a": 6.617, "b": 7.311, "c": 6.929, "beta": 98.06}, "sites": [["La", "4e", 0.1899, 0.0534, 0.3011], ["Cu", "4e", 0.4257, 0.6609, 0.4498], ["S", "4e", 0.0921, 0.726, 0.4984], ["S", "4e", 0.4155, 0.1173, 0.7249]], "relaxed_in": "r²SCAN", "starting_structure": "a measured one from the Crystallography Open Database"}, "values": {"r²SCAN_gap_without_the_coupling_eV": 1.54, "r²SCAN_gap_with_the_coupling_eV": 1.53, "valence_top_at": "Γ", "conduction_bottom_at": "Γ", "valence_spin_splitting_meV": 0, "valence_spin_splitting_coefficient_α_eV_Å": 0, "conduction_spin_splitting_meV": 0, "conduction_spin_splitting_coefficient_α_eV_Å": 0}, "ground_state": {"method": "r²SCAN", "program": "dft", "energy_above_hull_meV_per_atom": 0, "magnetic_order": "none"}, "notes_on_the_results": {"notes": ["Without the coupling, neither edge is a threefold level that lies clear of the other bands, so no split-off energy is given."]}, "run_times": {"this_property": ["r²SCAN+SOC single point with band energies (16 atoms, 36 k-points, with a search for the band edges): 4.5 min on 16 vCPUs (AMD EPYC)."]}}